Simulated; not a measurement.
{"formula": "C12H28B10Si2", "space_group": "C2/m", "property": "relaxed structure and formation energy", "method": {"name": "r²SCAN+rVV10", "program": "dft", "known_error": "On molecular and organic crystals with hydrogen in our tests, none with a Hubbard U, it put 14 formation energies 0.1 eV per atom below their measured enthalpies, and made volumes 5% too small, on average. Its competing phases and elements may have used any of our builds. Put on one zero, their energies agreed within 0.13 meV per atom in nine of ten, but about one magnetic run in fifty ended in another state."}, "notes": ["The hull is built from a list of measured and predicted phases of these elements, in the same method. Most of those were relaxed by a learned potential and then loosely by DFT, which in a few left the potential's cell as it was.", "The formation energy leaves out zero-point energy, which matters with so much hydrogen.", "The cohesive energy is relative to free atoms, and not to free molecules.", "An organic compound can lie far above the hull and still keep, since its bonds change only over high barriers.", "The groups are judged by their atoms' distances, and leave out bonds to metals.", "A label such as B1 counts that element's sites, in the structure's order.", "Our list of phases has no other structure of this formula, so none was compared.", "In a crystal of molecules, the gap in r²SCAN+rVV10 was typically 35 to 45% narrower than by G₀W₀ in our tests."], "structure": {"cell": {"a": 21.671, "b": 7.438, "c": 6.706, "beta": 107.86}, "sites": [["Si", "4i", 0.2075, 0, 0.2692], ["B", "4i", 0.457, 0, 0.2432], ["B", "8j", 0.0301, 0.3802, 0.3371], ["B", "8j", 0.0381, 0.3063, 0.5965], ["C", "4i", 0.1784, 0, 0.5034], ["C", "4i", 0.297, 0, 0.3541], ["C", "4i", 0.3557, 0, 0.3991], ["C", "4i", 0.4247, 0, 0.4481], ["C", "8j", 0.1784, 0.205, 0.1081], ["H", "4i", 0.1253, 0, 0.4504], ["H", "4i", 0.4219, 0, 0.0695], ["H", "8j", 0.0565, 0.3007, 0.2341], ["H", "8j", 0.0697, 0.1781, 0.6646], ["H", "8j", 0.1254, 0.2023, 0.0514], ["H", "8j", 0.1927, 0.3287, 0.1983], ["H", "8j", 0.1954, 0.2112, 0.9711], ["H", "8j", 0.1941, 0.1196, 0.6]], "relaxed_in": "r²SCAN+rVV10", "before_relaxation": {"source": "a measured one from the Crystallography Open Database", "space_group": "C2/m", "cell": {"a": 21.734, "b": 7.535, "c": 6.937, "beta": 107.77}, "sites": [["Si", "4i", 0.2072, 0, 0.263], ["B", "4i", 0.459, 0, 0.2491], ["B", "8j", 0.0319, 0.3813, 0.3458], ["B", "8j", 0.0376, 0.3079, 0.5963], ["C", "4i", 0.1795, 0, 0.4914], ["C", "4i", 0.2969, 0, 0.3442], ["C", "4i", 0.3549, 0, 0.3903], ["C", "4i", 0.4249, 0, 0.4437], ["C", "8j", 0.1783, 0.2025, 0.1092], ["H", "4i", 0.1335, 0, 0.448], ["H", "4i", 0.4283, 0, 0.088], ["H", "8j", 0.0564, 0.3108, 0.2595], ["H", "8j", 0.0652, 0.1958, 0.6541], ["H", "8j", 0.1314, 0.206, 0.06], ["H", "8j", 0.1909, 0.31, 0.179], ["H", "8j", 0.1935, 0.201, 0.992], ["H", "8j", 0.1936, 0.106, 0.578]]}}, "values": {"formation_energy_eV_per_atom": -0.085, "energy_above_hull_meV_per_atom": 144, "cohesive_energy_eV_per_atom": 4.52, "band_gap_eV": 4.55, "gap_is_direct": true, "least_direct_gap_eV": 4.55, "density_g_per_cm3": 1.09, "volume_Å3_per_atom": 9.89, "magnetic_order": "none", "covalent_groups_of_non_metals_per_formula_unit": {"C12H28B10Si2": 1}, "dimensions_of_bonding": 0, "is_polar": false, "nearest_neighbours_Å": {"C–H": 1.09, "B–H": 1.18, "C–C": 1.21, "Si–C": 1.85}, "neighbours": {"Si": "4 C (1 at 1.85 and 3 at 1.86 Å) [SiC₄ tetrahedron]", "B1, B2 and B3": "1 H at 1.18 Å, 1 C at 1.72 Å and 4 B at 1.76 to 1.78 Å", "C1 and C5": "3 H at 1.09 Å and 1 Si at 1.86 Å", "C2": "1 C at 1.21 Å and 1 Si at 1.85 Å (C–C–Si 177°)", "C3": "2 C at 1.21 and 1.43 Å (179° apart)", "C4": "1 C at 1.43 Å and 5 B at 1.72 Å", "H1, H5, H6, H7 and H8": "1 C at 1.09 Å", "H2, H3 and H4": "1 B at 1.18 Å"}, "lowest_mixture_of_other_formulas": [{"formula": "CH4", "space_group": "I-43m", "share_of_atoms": 0.673, "formation_energy_eV_per_atom": -0.258, "structure_is_from": "the Materials Project"}, {"formula": "B4C", "space_group": "Cm", "share_of_atoms": 0.24, "formation_energy_eV_per_atom": -0.13, "structure_is_from": "the Materials Project"}, {"formula": "SiC", "space_group": "P6_3mc", "share_of_atoms": 0.077, "formation_energy_eV_per_atom": -0.324, "structure_is_from": "the Materials Project"}, {"formula": "C", "share_of_atoms": 0.01}], "energy_above_that_mixture_meV_per_atom": 144}, "measured": ["Measured at 100 K: a = 21.734 Å, b = 7.535 Å, c = 6.937 Å and β = 107.77° (Fox et al., Dalton transactions, 2006; COD 7007103). The relaxed volume is 4.9% smaller. In the measured cell, the relaxed fractional coordinates put every atom but H within 0.10 Å of its measured place, and every H within 0.20 Å. A measured place of H is often rough, above all where it was found with X-rays, which hardly see H and put it too near the atom that it is bonded to."], "notes_on_the_results": {"notes": ["DFT reaches this structure both by itself and after a learned potential has taken the relaxation's first steps. No distortion of lower symmetry was looked for, except any that an order of spins or orbitals brings, so the crystal may be unstable against one.", "The strongest bonds, judged by their lengths, form separate Si₂B₁₀C₁₂H₂₈ groups, and the shortest contact between those is H–H at 2.32 Å. Between atoms other than H it is C–C at 3.84 Å.", "The formation energy is relative to diamond Si, α-rhombohedral B, graphite and H₂ molecules.", "No moments survive from a start with parallel spins.", "The band gap is direct, at Γ."]}, "run_times": {"relaxation_and_ground_state": ["The learned potential PET-MAD, first guess at the structure, which DFT may not use (52 atoms): 32 s on 4 vCPUs (AMD EPYC).", "r²SCAN+rVV10 single point, 2 runs (52 atoms, spin-polarised): 8 s (18 k-points) and 11 s (24 k-points) on 16 vCPUs (AMD EPYC).", "r²SCAN+rVV10 relaxation, 4 runs (52 atoms): from 11 s (15 k-points, 6 steps) to 23 s (18 k-points, 10 steps) on 16 vCPUs (AMD EPYC), summing to 62 s.", "r²SCAN+rVV10 single point with band energies, 2 runs (52 atoms, 24 k-points): 10 s (bands at 27 k-points) and 16 s (bands at 46 k-points) on 16 vCPUs (AMD EPYC).", "Together these used 31 vCPU-minutes."]}}